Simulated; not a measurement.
{"formula": "Ba2RhO3F", "space_group": "P4/nmm", "property": "Bader charges", "method": {"name": "r²SCAN, with Bader's analysis of the density", "program": "our DFT code", "known_error": "In our tests on over 100 crystals, our DFT code's and VASP's mean charges of an element differed by 0.01 e in the median, and by about 0.3 e at most, in perchlorates, where our DFT code's match a calculation with all the electrons."}, "notes": ["Sites are numbered by element in the order of the structure's list, and are given only where an element's atoms differ by 0.05 e or more.", "A Bader charge is not an oxidation state: in a salt it's usually smaller, and in an alloy it also counts how the atoms share the space.", "Our own script averages the atoms' charges, and gives any maximum of the density on a bond between two like atoms of a non-metal or metalloid to those atoms."], "caution": "The crystal's structure or ground state is in some doubt; see the notes after the results.", "structure": {"origin_choice": 2, "cell": {"a": 4.052, "c": 13.689}, "sites": [["Ba", "2c", 0.25, 0.25, 0.1063], ["Ba", "2c", 0.25, 0.25, 0.3777], ["Rh", "2c", 0.25, 0.25, 0.7696], ["O", "2c", 0.25, 0.25, 0.9141], ["O", "4f", 0.75, 0.25, 0.2531], ["F", "2c", 0.25, 0.25, 0.58]], "relaxed_in": "r²SCAN", "starting_structure": "a calculated one from the Open Quantum Materials Database"}, "values": {"mean_charges_e": {"Ba": 1.57, "Rh": 1.25, "O": -1.18, "F": -0.86}, "charges_of_unlike_sites_e": {"Ba1": 1.54, "Ba2": 1.6}, "mean_basin_volumes_Å3": {"Ba": 23.3, "Rh": 12.2, "O": 12.6, "F": 15.8}}, "ground_state": {"method": "r²SCAN", "program": "our DFT code", "energy_above_hull_meV_per_atom": 58, "magnetic_order": "none"}, "notes_on_the_results": {"notes": ["The remaining notes are on the crystal's structure and ground state.", "In r²SCAN, a gap as narrow as this crystal's is often half the real one, or less."]}, "run_times": {"this_property": ["Our DFT code, r²SCAN single point with Bader charges (14 atoms, 392 k-points): 18 s on 4 vCPUs (AMD EPYC)."]}}